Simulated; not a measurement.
{"formula": "La4Ru2In", "space_group": "P1", "property": "electric field gradients and quadrupole couplings", "method": {"name": "r²SCAN", "program": "dft", "known_error": "In our tests on 74 crystals, 83 quadrupole couplings of various elements lay typically 10% from the measured ones, and within 25% four times in five, though small ones can be far off."}, "notes": ["The gradients are for atoms at rest. Vzz is the tensor's principal value of largest size. A coupling is the size of eQVzz/h, for the isotope's tabulated quadrupole moment Q (Stone, IAEA, INDC(NDS)-0833, 2021). A site's number counts its element's sites in the structure's order.", "Spin–orbit coupling is left out, which can move the gradients at and beside In. In our tests it moved some heavy elements' by next to nothing, and Bi's in Bi₂Se₃ by over half."], "caution": "Some of these results are doubtful; see the notes after them.", "structure": {"cell": {"a": 7.146, "b": 7.348, "c": 8.761, "alpha": 107.25, "beta": 99.24, "gamma": 105.23}, "sites": [["La", "1a", 0, 0, 0], ["La", "1a", 0.0295, 0.8983, 0.4238], ["La", "1a", 0.2124, 0.6136, 0.7736], ["La", "1a", 0.3984, 0.543, 0.1901], ["La", "1a", 0.5752, 0.3897, 0.5607], ["La", "1a", 0.5499, 0.0412, 0.1235], ["La", "1a", 0.6251, 0.9274, 0.617], ["La", "1a", 0.8377, 0.4587, 0.0041], ["Ru", "1a", 0.22, 0.8471, 0.1502], ["Ru", "1a", 0.5688, 0.6181, 0.8518], ["Ru", "1a", 0.7068, 0.5329, 0.3346], ["Ru", "1a", 0.9241, 0.1845, 0.6525], ["In", "1a", 0.0018, 0.3523, 0.3772], ["In", "1a", 0.3255, 0.2017, 0.8127]], "relaxed_in": "r²SCAN", "starting_structure": "a calculated one from the Alexandria database"}, "values": {"sites": {"La1": {"Vzz_1e21_V_per_m2": 16.2, "asymmetry": 0.22, "isotope": "139La", "quadrupole_coupling_size_MHz": 80.9, "highest_NQR_line_MHz": 17.3}, "La2": {"Vzz_1e21_V_per_m2": 6.92, "asymmetry": 0.57, "isotope": "139La", "quadrupole_coupling_size_MHz": 34.5, "highest_NQR_line_MHz": 7.13}, "La3": {"Vzz_1e21_V_per_m2": 16.9, "asymmetry": 0.61, "isotope": "139La", "quadrupole_coupling_size_MHz": 84.4, "highest_NQR_line_MHz": 17.4}, "La4": {"Vzz_1e21_V_per_m2": 25.0, "asymmetry": 0.52, "isotope": "139La", "quadrupole_coupling_size_MHz": 125, "highest_NQR_line_MHz": 26.0}, "La5": {"Vzz_1e21_V_per_m2": -10.7, "asymmetry": 0.96, "isotope": "139La", "quadrupole_coupling_size_MHz": 53.1, "highest_NQR_line_MHz": 10.2}, "La6": {"Vzz_1e21_V_per_m2": 18.2, "asymmetry": 0.6, "isotope": "139La", "quadrupole_coupling_size_MHz": 90.9, "highest_NQR_line_MHz": 18.7}, "La7": {"Vzz_1e21_V_per_m2": 21.7, "asymmetry": 0.14, "isotope": "139La", "quadrupole_coupling_size_MHz": 108, "highest_NQR_line_MHz": 23.2}, "La8": {"Vzz_1e21_V_per_m2": 6.02, "asymmetry": 0.71, "isotope": "139La", "quadrupole_coupling_size_MHz": 30.0, "highest_NQR_line_MHz": 6.08}, "Ru1": {"Vzz_1e21_V_per_m2": -14.8, "asymmetry": 0.29, "isotope": "101Ru", "quadrupole_coupling_size_MHz": 165, "highest_NQR_line_MHz": 48.7}, "Ru2": {"Vzz_1e21_V_per_m2": -18.6, "asymmetry": 0.43, "isotope": "101Ru", "quadrupole_coupling_size_MHz": 207, "highest_NQR_line_MHz": 60.0}, "Ru3": {"Vzz_1e21_V_per_m2": -11.8, "asymmetry": 0.06, "isotope": "101Ru", "quadrupole_coupling_size_MHz": 132, "highest_NQR_line_MHz": 39.5}, "Ru4": {"Vzz_1e21_V_per_m2": -17.7, "asymmetry": 0.38, "isotope": "101Ru", "quadrupole_coupling_size_MHz": 197, "highest_NQR_line_MHz": 57.4}, "In1": {"Vzz_1e21_V_per_m2": 5.45, "asymmetry": 0.76, "Vzz_axis": "at 86° to its shortest bond (to Ru)", "isotope": "115In", "quadrupole_coupling_size_MHz": 102, "highest_NQR_line_MHz": 16.1}, "In2": {"Vzz_1e21_V_per_m2": -4.03, "asymmetry": 0.49, "Vzz_axis": "at 55° to its shortest bond (to Ru)", "isotope": "115In", "quadrupole_coupling_size_MHz": 75.2, "highest_NQR_line_MHz": 12.3}}}, "ground_state": {"method": "r²SCAN", "program": "dft", "energy_above_hull_meV_per_atom": 69, "magnetic_order": "none"}, "notes_on_the_results": {"notes": ["By Löwdin's projections, In1's p orbital along the axis of Vzz holds 0.79 electrons, and the two across it 0.80 each on average; In2's p orbital along the axis of Vzz holds 0.82 electrons, and the two across it 0.78 each on average. These counts move charge from anions to cations, so they compare only between sites with like neighbours, and to about 0.03 electron. In our tests an imbalance of under 0.2 electron followed the gradient poorly.", "At La1, La2, La3, La4, La5, La6, La7, La8, Ru1, Ru2, Ru3 and Ru4, a coarser mesh of k-points may change the gradient by up to a quarter, or by 0.04 × 10²¹ V/m² where it is small.", "Where the asymmetry is near 1, Vzz's sign and axis say little.", "The remaining notes are on the crystal's structure and ground state.", "The crystal's relaxation moved far from the starting structure."]}, "run_times": {"this_property": ["r²SCAN single point with electric field gradients, 2 runs (14 atoms): 92 s (245 k-points) and 1.7 min (480 k-points) on 16 vCPUs.", "r²SCAN single point (14 atoms, 245 k-points): 76 s on 16 vCPUs (AMD EPYC).", "Together these used 72 vCPU-minutes."]}}